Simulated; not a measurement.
{"formula": "Mg3Ga12Al", "space_group": "P4/mmm", "property": "relaxed structure and formation energy", "method": {"name": "r²SCAN", "program": "dft", "known_error": "On alloys and other crystals with few anions or none in our tests, it missed measured formation enthalpies by 0.05 eV per atom and volumes by 1.5% on average. Its competing phases and elements may have used any of our builds. Put on one zero, their energies agreed within 0.13 meV per atom in nine of ten, but about one magnetic run in fifty ended in another state."}, "notes": ["A learned potential took the relaxation's first steps, and DFT finished it. No distortion of lower symmetry was looked for, except any that an order of spins or orbitals brings, so the crystal may be unstable against one.", "The hull is built from a list of measured and predicted phases of these elements, in the same method. Most of those were relaxed by a learned potential and then loosely by DFT, which in a few left the potential's cell as it was.", "The states at the Fermi level are averaged over about 0.1 eV.", "A label such as Mg1 counts that element's sites, in the structure's order.", "The formation energy is relative to hcp Mg, α-Ga and fcc Al.", "Our list of phases has no other structure of this formula, so none was compared."], "structure": {"cell": {"a": 4.151, "c": 16.377}, "sites": [["Mg", "1a", 0, 0, 0], ["Mg", "2g", 0, 0, 0.251], ["Ga", "1c", 0.5, 0.5, 0], ["Ga", "1d", 0.5, 0.5, 0.5], ["Ga", "2h", 0.5, 0.5, 0.2509], ["Ga", "4i", 0, 0.5, 0.1257], ["Ga", "4i", 0, 0.5, 0.3781], ["Al", "1b", 0, 0, 0.5]], "relaxed_in": "r²SCAN", "before_relaxation": {"source": "a calculated one from the Alexandria database", "space_group": "P4/mmm", "cell": {"a": 4.262, "c": 16.171}, "sites": [["Mg", "1a", 0, 0, 0], ["Mg", "2g", 0, 0, 0.2502], ["Ga", "1c", 0.5, 0.5, 0], ["Ga", "1d", 0.5, 0.5, 0.5], ["Ga", "2h", 0.5, 0.5, 0.2514], ["Ga", "4i", 0, 0.5, 0.1253], ["Ga", "4i", 0, 0.5, 0.3773], ["Al", "1b", 0, 0, 0.5]]}}, "values": {"formation_energy_eV_per_atom": 0.002, "energy_above_hull_meV_per_atom": 92, "cohesive_energy_eV_per_atom": 2.67, "band_gap_eV": 0.0, "states_at_fermi_level_per_eV_per_atom": 0.32, "unenhanced_sommerfeld_coefficient_mJ_per_K2_per_mol_of_atoms": 0.75, "density_g_per_cm3": 5.51, "volume_Å3_per_atom": 17.64, "magnetic_order": "none", "dimensions_of_bonding": 3, "is_polar": false, "nearest_neighbours_Å": {"Ga–Al": 2.88, "Ga–Ga": 2.88, "Mg–Ga": 2.92}, "neighbours": {"Mg1 and Mg2": "12 Ga at 2.92 to 2.94 Å [cuboctahedron]", "Ga1, Ga3 and Ga4": "8 Ga at 2.92 to 2.94 Å and 4 Mg at 2.92 to 2.94 Å [cuboctahedron]", "Ga2": "8 Ga at 2.88 Å and 4 Al at 2.94 Å [cuboctahedron]", "Ga5": "8 Ga (2 at 2.88 and 6 at 2.94 Å), 2 Al at 2.88 Å and 2 Mg at 2.94 Å [cuboctahedron]", "Al": "12 Ga (8 at 2.88 and 4 at 2.94 Å) [cuboctahedron]"}, "lowest_mixture_of_other_formulas": [{"formula": "Mg2Ga5", "space_group": "I4/mmm", "share_of_atoms": 0.656, "formation_energy_eV_per_atom": -0.137, "structure_is_from": "the Materials Project"}, {"formula": "Ga", "share_of_atoms": 0.281}, {"formula": "Al", "share_of_atoms": 0.062}], "energy_above_that_mixture_meV_per_atom": 92}, "notes_on_the_results": {"notes": ["The relaxed crystal is itself among the listed phases, one from Alexandria.", "No moments survive from a start with parallel spins."]}, "run_times": {"relaxation_and_ground_state": ["The learned potential PET-MAD, first guess at the structure, which DFT may not use (16 atoms): 9 s on 4 vCPUs (Intel Xeon).", "r²SCAN single point, 3 runs (16 atoms): from 13 s (144 k-points, light settings) to 17 s (144 k-points, spin-polarised, light settings) on 4 vCPUs (AMD EPYC), summing to 44 s.", "r²SCAN relaxation, 3 runs (16 atoms): from 11 s (243 k-points, 4 steps) to 29 s (768 k-points, 6 steps) on 16 vCPUs (AMD EPYC), summing to 57 s.", "r²SCAN single point with band energies (16 atoms, 196 k-points, bands at 102 k-points): 13 s on 16 vCPUs (AMD EPYC).", "Together these used 22 vCPU-minutes."]}}